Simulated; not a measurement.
{"formula": "Bi2Te", "space_group": "I4_1/amd", "property": "plasma frequency and Fermi velocity", "method": {"name": "r²SCAN+rVV10", "program": "The DFT code and BoltzTraP2 26.3.1", "known_error": "In our tests on 28 metals, its plasma frequencies missed the measured ones by 13% in the median and were mostly too high, most of all in the magnets Fe and FeSn, at 1.7 and 2.6 times the measured."}, "notes": ["The sums over the Fermi surface are at 300 K, without spin–orbit coupling. The plasma frequency is Drude's, unscreened. All electrons are taken to have one mean free path λ, which isn't calculated. Correlations that make electrons heavier are left out."], "caution": "Some of these results are doubtful; see the notes after them.", "structure": {"origin_choice": 2, "cell": {"a": 8.215, "c": 6.18}, "sites": [["Bi", "8c", 0, 0, 0], ["Te", "4b", 0, 0.25, 0.375]], "relaxed_in": "r²SCAN+rVV10", "starting_structure": "a calculated one from the Alexandria database"}, "values": {"plasma_frequency_eV": 4.15, "rms_fermi_velocity_1e5_m_per_s": 8.68, "resistivity_times_mean_free_path_1e-16_ohm_m2": 26.8, "lowest_plasma_frequency_eV": 3.89, "highest_plasma_frequency_eV": 4.27, "resistivity_times_mean_free_path_along_best_axis_1e-16_ohm_m2": 25.6, "resistivity_times_mean_free_path_along_worst_axis_1e-16_ohm_m2": 29.7}, "ground_state": {"method": "r²SCAN+rVV10", "program": "dft", "energy_above_hull_meV_per_atom": 101, "magnetic_order": "none"}, "notes_on_the_results": {"notes": ["The plasma frequency is 4.27 eV in the ab plane and 3.89 along c, with a root mean square of 4.15. On their own k-mesh, these sums have 0.30 states per eV and atom at the Fermi level.", "The resistivity times λ is 25.6 × 10⁻¹⁶ Ω m² in the ab plane and 29.7 along c, with a harmonic mean of 26.8.", "A check of the slopes at some points suggests that the interpolation makes the plasma frequency about 3% too low.", "The remaining notes are on the crystal's structure and ground state.", "Another structure of this formula, one built by analogy with a form of Sb₂Te, in space group P-3m1, lies 87 meV per atom below the crystal."]}, "run_times": {"this_property": ["r²SCAN+rVV10 single point with band energies (6 atoms, 256 k-points, bands at 42 k-points): 12 s on 4 vCPUs (AMD EPYC).", "r²SCAN+rVV10 single point with band energies, 16 runs (6 atoms, 256 k-points): from 8 s (bands at 126 k-points) to 41 s (bands at 2,142 k-points) on 16 vCPUs (AMD EPYC), summing to 6.7 min.", "BoltzTraP2, band interpolation and Boltzmann transport, 4 runs (6 atoms): from 13 s (8 bands, 42 irreducible k-points) to 28 s (8 bands, 1,575 irreducible k-points) on 4 vCPUs (AMD EPYC), summing to 72 s.", "BoltzTraP2, band interpolation and Boltzmann transport, 2 runs (6 atoms, 8 bands): 1.9 min (4,284 irreducible k-points) and 24 min (12,844 irreducible k-points) on 32 vCPUs (AMD EPYC).", "Together these used 16 vCPU-hours."]}}